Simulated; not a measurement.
{"reaction": "[TiO(OH)₄]²⁻ + Cl⁻ + H⁺ ⇌ [TiO₂Cl(OH)]²⁻ + 2 H₂O", "what": "Exchange of hydroxide, oxide or water for Cl⁻, and a proton, to give Ti(IV) with 1 × chloride, at a net charge of −2", "ligand": {"name": "chloride", "as_a_neutral_molecule": "HCl", "SMILES_without_its_movable_protons,_and_with_its_donors_numbered": "[Cl-:1]"}, "about": "An equilibrium in water at 25 °C and infinite dilution, of the sort that decides what wet etches, cleans and polishes dissolve and keep in solution. A complex here has one central atom, and is given in its lowest form found, with whatever number of bound waters that has. Ions and ligands are crossed to fill series, so many of these species would really precipitate, polymerise or react further, or form too slowly to be seen, and none of that is considered.", "series": ["Exchange of hydroxide, oxide or water for Cl⁻, and a proton, to give M(IV) with 1 × chloride, at a net charge of −2", "Exchange of hydroxide, oxide or water for L, with a charge of −1, and a proton, to give Ti(IV) with 1 × L, at a net charge of −2", "Exchange of hydroxide, oxide or water for Cl⁻, and a proton, to give Ti(IV) with n × chloride, at a net charge of −2", "Exchange of hydroxide, oxide or water for Cl⁻, and a proton, to give Ti(IV) with 1 × chloride, at a net charge of q"], "method": {"solvent": "There are two models of the water, both inside a continuum. The fuller one gives each solute 12 explicit outer waters, beyond any that are bound to its centre. The other has no outer waters. The continuum has no hydrogen bonds, and hydrates small or highly charged ions too weakly, so without outer waters a reaction that neutralises charge is often too favourable by many powers of ten.", "structures": "The learned potential OrbMol-v2, with a cheap continuum and corrections from DFT, searched the number of bound waters, the donors, the protons' places, the shape and the conformation. The lowest forms were then relaxed in B3LYP-D4 by PySCF, in C-PCM water with SMD's radii, with def2-SVP on H to F, def2-TZVP on heavier atoms (less the main groups' f functions), and diffuse functions on N, chalcogens and halogens. They were ranked by their free energy in ωB97M-V, the main method, less 8 kJ/mol for each bound water, which is our estimate of its gain from outer waters. The lowest was given outer waters, as were any close second and any likely form with one or two more bound waters, which may last only among outer ones. The lowest of those was then taken, by that method and the potential's vibrations, or by DFT's own where those were in doubt. It's used in every method. The model with no outer waters uses the form from which that cluster was begun, which needn't be its own lowest. Except under its clusters, a species is described below as it is with no outer waters.", "outer_waters": "The learned potential searched about 250 arrangements of the outer waters on that form, and B3LYP-D4 relaxed the whole of the likeliest cluster in which the solute keeps its protons and ligands. Its vibrations are from one-sided differences of DFT's forces, less the potential's estimate of their anharmonic error. A solute X has the chemical potential of X(H₂O)₁₂, less that of (H₂O)₁₂ at a twelfth of the liquid's concentration. One minimum so stands for the liquid's many arrangements. Bound waters may come off as it relaxes, which leaves more than 12 outer ones, and those further ones are subtracted at water's own chemical potential. The solute's conformation isn't searched again among the waters, so it may keep an inner hydrogen bond that they would really open. A free ligand, or an ion with only water's ligands, usually has the mean of two or three independent searches. Any CCSD(T) value with outer waters is ωB97M-V's, plus what CCSD(T) changes in the reaction without them, in which each proton is for this counted as H₃O⁺ less H₂O. There is none if a species has another form among the waters.", "free_energies": "All methods share the terms for nuclear motion: a rigid rotor with B3LYP-D4's unscaled harmonic vibrations, from differences of its forces, with Grimme's free-rotor entropy for modes under about 100 cm⁻¹. Small imaginary wavenumbers, which waters' nearly free turns often give, count as real. The terms include the spin's multiplicity and the symmetry number, which for a complex and its clusters is that of its donors on the nearest ideal polyhedron, halved if it's chiral and its ligand isn't. A linear complex has the whole molecule's, if that is larger. Other forms, conformers and orbital degeneracy aren't counted. Solutes are at 1 mol/L, and water is the pure liquid.", "stand_ins": "So it searched again, with a closed-shell element standing in for the centre, for the forms and outer waters of [TiO(OH)₄]²⁻, and for the forms and outer waters of [TiO₂Cl(OH)]²⁻. DFT relaxed both results with the real element, and the second was taken if it was clearly lower or a new form.", "energies": "Final energies are single points by PySCF, in the def2-TZVPD basis with density fitting, in SMD's continuum of water at 25 °C, with SMD18's radii for Br and I and at least 2 Å for each metal. Elements past Kr have def2's scalar-relativistic core potentials, and there is no other relativity, no spin–orbit coupling and no counterpoise correction. The second continuum is C-PCM, with 1.2 times the van der Waals radii (1.32 Å for H, and at least 2.4 Å for metals) and no surface tensions. The values in a vacuum are on the same structures. There most ions with two or more negative charges don't bind their last electrons, which only the basis holds in. CCSD(T) is a composite estimate of its basis limit in a vacuum, with ωB97M-V's solvation energy added: Hartree–Fock in quadruple zeta, MP2's correlation extrapolated from triple and quadruple zeta (both by PySCF), and Psi4's DLPNO-CCSD(T) less its local MP2 in triple zeta, with its normal cut-offs, but for a tight one on pairs and looser ones on triples. The bases are jun-cc-pV(n+d)Z for H, B to F and Al to Cl, cc-pwCVnZ for the d block, and aug-cc-pwCVnZ less its highest diffuse shell for the heavier p block, with core potentials from Cu on. The d block's outer cores and the heavier p block's d shells are correlated, and other cores are frozen. On 14 small reactions of ours, the local approximation was 0.014 eV (0.6% of their mean size) from canonical CCSD(T) on average, and at most 0.04 eV (3%), and bound every complex a little too weakly. The local approximation can err more for a metal's oxo ions than for other species. On seven such reactions it was within 0.04 eV of canonical CCSD(T) for four, and off by 1.0, 2.2 and 2.3 powers of ten for the rest, the last being for HMnO₄'s pKa with no outer waters, which it puts at −2.0 against the canonical −4.3 (about 50% off).", "water": "With outer waters, a water molecule's chemical potential is the step from (H₂O)₁₂ to (H₂O)₁₃, by the means of about 16 searches of each. Without them, it's that of one molecule in the continuum, at 55.34 mol/L.", "protons": "With outer waters, the proton's chemical potential is calculated, as the step from (H₂O)₁₂ to H⁺(H₂O)₁₂. Without them it isn't calculated: its hydration free energy is −1112.5 kJ/mol, which Tissandier and colleagues derived from measurements (as given by Kelly, Cramer and Truhlar, J. Phys. Chem. B 111, 408).", "properties": "Charges, spins and Wiberg's bond orders are of ωB97M-V's orbitals in SMD, in intrinsic atomic orbitals that are built on the free atoms' Hartree–Fock orbitals. The frontier levels are that calculation's too, where the lowest empty one is often a diffuse state, and the dipole is about the centre of mass.", "tests": "Of 464 species that were searched again with twice the starts, 13 came out over 14 kJ/mol lower with outer waters, which is 2.5 powers of ten in a constant, and 13 as much higher. The largest fall was 25 kJ/mol. Of 925 searches of outer waters on ions that had several, 1 ended over 25 kJ/mol above their middle one, or the lower of two. Such a stray is left out, but wouldn't be noticed in a complex with a ligand, which nearly always has only one. In 189 reactions with no outer waters, ωB97M-V/def2-QZVPPD was 2.9 kJ/mol from the main method on average (4.2% of their free energies' mean size). In 189 reactions with no outer waters, ωB97M-V by Psi4 was 0.9 kJ/mol from the main method on average (1.3% of their free energies' mean size).", "runs": "The runs below include those on rival forms, whose warnings needn't apply to the forms that are used."}, "results": [{"model": "with 12 outer waters", "equation": "[TiO(OH)₄]²⁻ + Cl⁻ + H⁺ ⇌ [TiO₂Cl(OH)]²⁻ + 2 H₂O", "known_error": "We found too few measured constants of this sort to check it. As a rough guide, this is the check of our binding constants. Against 553 binding constants that were measured, or follow from measured constants, ωB97M-V's values with 12 outer waters were 2.5 powers of ten off on average (50% of their mean size), with a mean error of +1.8.", "scatter": "Independent searches of one solute's outer waters scatter by about 6 kJ/mol, which here is a standard deviation of about 1.4 in the value.", "log₁₀ K of exchange": {"ωB97M-V": 0.2, "PBE0-D3(BJ)": 2.5, "r²SCAN-D4": 0.5, "CCSD(T)": 3.3}, "agreement": "The 4 methods agree in sign, and span 3.1. They share the structures and the model of the water, whose errors aren't in that spread."}, {"model": "with no outer waters", "equation": "[TiO(OH)₄]²⁻ + Cl⁻ + H⁺ ⇌ [TiO₂Cl(OH)]²⁻ + 2 H₂O", "known_error": "We found too few measured constants of this sort to check it. As a rough guide, this is the check of our binding constants. Against 553 binding constants that were measured, or follow from measured constants, ωB97M-V's values with no outer waters were 9.3 powers of ten off on average (185% of their mean size), with a mean error of +9.3.", "log₁₀ K of exchange": {"ωB97M-V": 8.1, "PBE0-D3(BJ)": 12.6, "r²SCAN-D4": 10.6, "LC-ωPBE-D3(BJ)": 12.4, "CCSD(T)": 12.9}, "agreement": "The 5 methods agree in sign, and span 4.8, or 59% of ωB97M-V's value. They share the structures and the model of the water, whose errors aren't in that spread.", "in_another_continuum": {"ωB97M-V in C-PCM": 5.4}}], "free_energy's_parts_kJ_per_mol": {"ωB97M-V energy in a vacuum": -1418.3, "ωB97M-V SMD solvation": 243.0, "the protons' cited hydration": 1112.5, "B3LYP-D4 nuclear motion, with spin and symmetry": 16.7, "total with no outer waters": -46.1, "ωB97M-V change to the model with outer waters": 45.3, "total with 12 outer waters": -0.9}, "species": [{"species": "[TiO(OH)₄]²⁻", "spin": "singlet", "coordination_number": 5, "shape": "distorted square pyramidal", "bonds_to_the_centre": [{"donor": "O", "B3LYP-D4_lengths_Å": [1.699], "ωB97M-V_bond_orders": [1.61]}, {"donor": "OH", "B3LYP-D4_lengths_Å": [1.986, 1.986, 1.986, 1.987], "ωB97M-V_bond_orders": [0.59, 0.59, 0.59, 0.59]}], "ωB97M-V_charges_e": {"Ti": 1.4, "OH, on average": -0.62, "O": -0.92}, "most_positive_proton": {"on": "O", "ωB97M-V_charge_e": 0.368, "B3LYP-D4_bond_length_Å": 0.968}, "ωB97M-V_levels_eV": {"highest filled": -9.568, "lowest empty": 0.931}, "ωB97M-V_dipole_D": 0.62, "ωB97M-V_SMD_solvation_energy_kJ_per_mol": -952.8, "CCSD_T1_diagnostic": 0.0246, "B3LYP-D4_zero_point_energy_kJ_per_mol": 137.0, "symmetry_number": 4, "searched": {"relaxations by the learned potential": 528, "constitutions ranked by DFT": 25, "forms that DFT began to relax": 16}, "other_forms": [{"form": "[Ti(OH)₆]²⁻", "spin": "singlet", "shape": "octahedral", "donors": {"OH": 6}, "free_energy_above_it_with_no_outer_waters_kJ_per_mol": {"ωB97M-V": 21.9, "PBE0-D3(BJ)": 25.0, "r²SCAN-D4": 15.3, "LC-ωPBE-D3(BJ)": 30.5}}, {"form": "[TiO₂(OH)₂]²⁻", "spin": "singlet", "shape": "tetrahedral", "donors": {"OH": 2, "O": 2}, "free_energy_above_it_with_no_outer_waters_kJ_per_mol": {"ωB97M-V": 20.9, "PBE0-D3(BJ)": 13.7, "r²SCAN-D4": 19.2, "LC-ωPBE-D3(BJ)": 15.7}}], "forms_compared_with_outer_waters": {"about": "Each is from its own search, and as DFT left it. Their free energies are by ωB97M-V and the learned potential's vibrations, and are unsure by about 10 kJ/mol. ", "forms": [{"form": "[TiO(OH)₄]²⁻", "spin": "singlet", "shape": "square pyramidal", "donors": {"OH": 4, "O": 1}, "free_energy_kJ_per_mol": 0}, {"form": "[Ti(OH)₆]²⁻", "spin": "singlet", "shape": "octahedral", "donors": {"OH": 6}, "free_energy_kJ_per_mol": 19}]}, "its_clusters_with_outer_waters": [{"hydrogen_bonds_given_to_the_outer_waters": 1, "hydrogen_bonds_taken_from_them": 8, "ωB97M-V_charge_on_them_e": -0.67, "B3LYP-D4_bonds_to_the_centre_Å": {"O": [1.688], "OH": [1.976, 1.983, 1.992, 2.008]}, "ωB97M-V_chemical_potential_less_that_with_no_outer_waters_kJ_per_mol": -42.1}, {"hydrogen_bonds_given_to_the_outer_waters": 4, "hydrogen_bonds_taken_from_them": 10, "ωB97M-V_charge_on_them_e": -0.76, "B3LYP-D4_bonds_to_the_centre_Å": {"O": [1.701], "OH": [1.979, 1.98, 1.982, 1.982]}, "ωB97M-V_chemical_potential_less_that_with_no_outer_waters_kJ_per_mol": -54.4}]}, {"species": "Cl⁻", "spin": "singlet", "ωB97M-V_most_negative_donor's_charge_e": -1.0, "ωB97M-V_levels_eV": {"highest filled": -8.9, "lowest empty": 2.17}, "ωB97M-V_dipole_D": 0.0, "ωB97M-V_SMD_solvation_energy_kJ_per_mol": -269.7, "CCSD_T1_diagnostic": 0.0066, "B3LYP-D4_zero_point_energy_kJ_per_mol": 0.0, "symmetry_number": 1, "its_clusters_with_outer_waters": [{"hydrogen_bonds_given_to_the_outer_waters": 0, "hydrogen_bonds_taken_from_them": 4, "ωB97M-V_charge_on_them_e": -0.25, "ωB97M-V_chemical_potential_less_that_with_no_outer_waters_kJ_per_mol": -32.2}, {"hydrogen_bonds_given_to_the_outer_waters": 0, "hydrogen_bonds_taken_from_them": 4, "ωB97M-V_charge_on_them_e": -0.27, "ωB97M-V_chemical_potential_less_that_with_no_outer_waters_kJ_per_mol": -30.5}, {"hydrogen_bonds_given_to_the_outer_waters": 0, "hydrogen_bonds_taken_from_them": 4, "ωB97M-V_charge_on_them_e": -0.26, "ωB97M-V_chemical_potential_less_that_with_no_outer_waters_kJ_per_mol": -31.9}]}, {"species": "[TiO₂Cl(OH)]²⁻", "spin": "singlet", "coordination_number": 4, "shape": "tetrahedral", "bonds_to_the_centre": [{"donor": "Cl", "B3LYP-D4_lengths_Å": [2.389], "ωB97M-V_bond_orders": [0.58]}, {"donor": "O", "B3LYP-D4_lengths_Å": [1.726, 1.728], "ωB97M-V_bond_orders": [1.48, 1.48]}, {"donor": "OH", "B3LYP-D4_lengths_Å": [1.921], "ωB97M-V_bond_orders": [0.69]}], "ωB97M-V_charges_e": {"Ti": 1.21, "Cl": -0.63, "OH": -0.56, "O, on average": -1.01}, "most_positive_proton": {"on": "O", "ωB97M-V_charge_e": 0.384, "B3LYP-D4_bond_length_Å": 0.968}, "ωB97M-V_levels_eV": {"highest filled": -9.073, "lowest empty": 0.829}, "ωB97M-V_dipole_D": 6.6, "ωB97M-V_SMD_solvation_energy_kJ_per_mol": -917.9, "CCSD_T1_diagnostic": 0.0272, "B3LYP-D4_zero_point_energy_kJ_per_mol": 48.6, "symmetry_number": 1, "searched": {"relaxations by the learned potential": 396, "constitutions ranked by DFT": 19, "forms that DFT began to relax": 14}, "B3LYP-D4_harmonic_wavenumbers_cm⁻¹": "133 162 201 213 256 279 342 535 574 776 851 3811", "B3LYP-D4_atoms_Å": "Ti 0.000 0.000 0.000; Cl -1.002 2.169 0.015; O -1.335 -1.247 -0.592; O 1.355 0.019 -1.069; O 0.471 -0.421 1.609; H -1.376 -1.435 -1.542", "its_clusters_with_outer_waters": [{"hydrogen_bonds_given_to_the_outer_waters": 1, "hydrogen_bonds_taken_from_them": 7, "ωB97M-V_charge_on_them_e": -0.56, "B3LYP-D4_bonds_to_the_centre_Å": {"Cl": [2.348], "O": [1.739, 1.748], "OH": [1.875]}, "ωB97M-V_chemical_potential_less_that_with_no_outer_waters_kJ_per_mol": -45.6}], "the_first_cluster's_B3LYP-D4_atoms_Å": "Ti 0.000 0.000 0.000; Cl -1.717 1.484 -0.604; O -0.416 -1.714 -0.637; O 1.496 0.554 -0.693; O 0.120 -0.058 1.743; H -0.004 -2.055 -1.466; O -1.409 -3.510 1.192; H -1.328 -2.978 2.013; H -1.053 -2.908 0.494; O 4.498 2.316 1.341; H 4.095 2.147 2.220; H 3.758 2.674 0.789; O 3.880 -0.200 0.284; H 4.242 0.645 0.640; H 2.989 0.066 -0.085; O 2.399 -0.362 -3.056; H 3.331 -0.585 -2.837; H 2.043 0.023 -2.208; O -1.093 -1.744 3.380; H -0.629 -1.084 2.782; H -0.408 -2.046 3.995; O 0.817 -2.568 -2.986; H 1.455 -1.809 -3.064; H 1.370 -3.345 -2.813; O 0.472 4.190 1.391; H 0.794 4.980 1.850; H 0.451 3.477 2.086; O 2.540 -0.823 2.684; H 3.093 -0.751 1.874; H 1.631 -0.576 2.358; O 4.983 -0.959 -2.089; H 5.636 -0.297 -2.362; H 4.682 -0.668 -1.189; O 0.455 2.172 3.195; H 1.385 2.078 3.493; H 0.300 1.348 2.650; O 2.409 3.074 -0.280; H 1.729 3.511 0.283; H 2.048 2.163 -0.449; O 3.167 1.591 3.716; H 2.990 0.650 3.438; H 3.578 1.539 4.592"}], "run_times": ["a search by a learned potential (OrbMol-v2, with a cheap continuum), with single points by B3LYP-D4 in C-PCM water in PySCF, 3 runs (3 to 13 atoms): 18 to 140 s each on 8 vCPUs (AMD EPYC).", "relaxation of the likeliest forms by B3LYP-D4 in C-PCM water, in PySCF, 7 runs (12 to 16 atoms): 74 to 373 s each on 8 vCPUs (AMD EPYC).", "a search by a learned potential (OrbMol-v2, with a cheap continuum), with single points and forces by B3LYP-D4 in C-PCM water in PySCF, 2 runs (15 to 16 atoms): 105 to 226 s each on 8 vCPUs (AMD EPYC).", "a search by a learned potential (OrbMol-v2, with a cheap continuum and a closed-shell stand-in for the centre), with single points by B3LYP-D4 in C-PCM water in PySCF (13 atoms): 100 s on 8 vCPUs (Intel Xeon).", "a search by a learned potential (OrbMol-v2, with a cheap continuum and a closed-shell stand-in for the centre), with single points and forces by B3LYP-D4 in C-PCM water in PySCF, 2 runs (15 to 16 atoms): 208 to 218 s each on 8 vCPUs (AMD EPYC).", "relaxation of the likeliest forms by B3LYP-D4 in C-PCM water, in PySCF (3 atoms): 17 s on 4 vCPUs (AMD EPYC).", "vibrations by B3LYP-D4 in C-PCM water, in PySCF, 4 runs (3 to 10 atoms): 5 to 198 s each on 4 vCPUs (AMD EPYC).", "def2-TZVPD single points in PySCF, in four functionals in SMD water, and in ωB97M-V also in C-PCM and a vacuum, 7 runs (1 to 13 atoms): 9 to 350 s each on 4 vCPUs (AMD EPYC).", "vibrations by B3LYP-D4 in C-PCM water, in PySCF (13 atoms): 153 s on 16 vCPUs (AMD EPYC).", "a search for forms with more bound waters by a learned potential (OrbMol-v2, with a cheap continuum), with single points by B3LYP-D4 in C-PCM water in PySCF, 2 runs (12 to 16 atoms): 36 to 39 s each on 8 vCPUs (AMD EPYC).", "a search of outer waters by a learned potential (OrbMol-v2, with a cheap continuum), 8 runs (37 to 49 atoms): 395 to 901 s each on 32 vCPUs (AMD EPYC, Intel Xeon).", "relaxation with outer waters by B3LYP-D4 in C-PCM water, in PySCF, 13 runs (37 to 49 atoms): 310 to 1,557 s each on 16 vCPUs (AMD EPYC, Intel Xeon).", "a search of outer waters by a learned potential (OrbMol-v2, with a cheap continuum), with a closed-shell stand-in for the centre, 5 runs (42 to 49 atoms): 728 to 1,263 s each on 32 vCPUs (AMD EPYC, Intel Xeon).", "def2-TZVPD single points in PySCF, in three functionals in SMD water, 5 runs (42 to 49 atoms): 683 to 1,039 s each on 16 vCPUs (AMD EPYC).", "vibrations with outer waters by B3LYP-D4 in C-PCM water, in PySCF, 8 runs (37 to 46 atoms): 642 to 1,612 s each on 32 vCPUs (AMD EPYC).", "single point by B3LYP-D4 in C-PCM water, in PySCF (1 atoms): 11 s on 4 vCPUs (AMD EPYC).", "def2-TZVPD single points in PySCF, in three functionals in SMD water, 3 runs (37 atoms): 535 to 639 s each on 8 vCPUs (AMD EPYC, Intel Xeon)."]}